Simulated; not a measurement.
{"formula": "LiZnP", "space_group": "F-43m", "property": "the gap's shift by zero-point motion and by warming, and its slope", "method": {"name": "the gap with temperature, starting from the crystal as relaxed in r²SCAN", "program": "VASP 6.6.1; our DFT code; the learned potential PET-OMAD; the learned potential PET-MAD", "settings": {"functional": "r2SCAN"}, "run_in": "r²SCAN", "by_quantity": ["band gap: r²SCAN's gap plus its shift to 300 K, by r²SCAN's harmonic phonons, and in part a learned potential's expansion of a structure that it relaxed and DFT didn't", "slope of the gap with temperature, zero-point shift of the gap: r²SCAN's harmonic phonons, and in part a learned potential's expansion of a structure that it relaxed and DFT didn't"], "in_general": "Second-order perturbation theory (Allen, Heine and Cardona, non-adiabatic) shifts the ground state's band edges by PBEsol's or r²SCAN's harmonic phonons, corrected for long polar waves. Thermal expansion comes from a learned potential, which relaxes the crystal itself, and its effect from the ground state's method. Anharmonicity, spin–orbit coupling and excitons are omitted. PBE's zero-point shifts mostly lie within 25% of measured ones (Miglio and others, 2020), and slopes are usually too gentle. A run that names no functional takes r²SCAN where the tool allows that for the crystal, and otherwise PBEsol. In our tests on 15 crystals, r²SCAN's zero-point shifts were 40% over measured ones at the median. PBEsol's shifts are ABINIT's or Quantum ESPRESSO 7.5's, with our own pseudopotentials. r²SCAN's are VASP's, from displaced supercells. Our scripts join the sums and work out α, the expansion, supercells' force constants and, outside ABINIT, the longest waves."}, "caution": "Some of these results are doubtful; see the notes after them.", "structure": {"cell": {"a": 5.705}, "sites": [["Li", "4a", 0, 0, 0], ["Zn", "4b", 0.5, 0.5, 0.5], ["P", "4c", 0.25, 0.25, 0.25]], "relaxed_in": "r²SCAN", "starting_structure": "a measured one from the Crystallography Open Database"}, "values": {"zero-point_shift_of_the_gap_with_r²SCAN's_phonons_in_meV": -56, "shift_of_the_gap_at_300_K_from_the_static_crystal's_with_r²SCAN's_phonons_in_meV": -94, "change_of_the_gap_with_temperature_near_300_K_with_r²SCAN's_phonons_in_meV/K": -0.204, "change_of_the_gap_with_temperature_near_300_K_at_a_fixed_lattice_with_r²SCAN's_phonons_in_meV/K": -0.279, "zero-point_shift_of_the_gap_at_a_fixed_lattice_with_r²SCAN's_phonons_in_meV": -73, "shift_of_the_gap_at_300_K_at_a_fixed_lattice_with_r²SCAN's_phonons_in_meV": -126, "band_gap_at_300_K_with_r²SCAN's_phonons_in_eV": 1.49, "Fröhlich_coupling_α_of_the_more_strongly_coupled_carrier_with_r²SCAN's_phonons": 0.5}, "notes_on_the_results": {"notes": ["The gap with temperature, by the non-adiabatic theory of Allen, Heine and Cardona in VASP, with r²SCAN's electrons and harmonic phonons in the ground state's own cell. Between the ground state's band edges this calculation has a gap of 1.59 eV.", "At a fixed lattice, zero-point motion moves the valence edge (at Γ) by +20 meV and the conduction edge (at X) by −54, and so the gap by −73. At 300 K these are +25, −101 and −126 meV.", "For comparison, the long-range field of polar phonons alone would bind a hole by 23 meV (α = 0.51, with ⟨√m⟩² = 0.44 electron masses), and an electron by 20 meV (α = 0.44, with ⟨√m⟩² = 0.33 electron masses). That is Fröhlich's αħω, with ε∞ = 8.8, ε₀ = 14.1 and a mean polar phonon of 45 meV. The Born charges and ε∞ are by perturbation theory in our DFT code, with r²SCAN.", "The phonons' mean energy is 32 meV. The atoms' root mean square displacements along one axis at 0 and 300 K are, in pm: Li 8.5 and 11.4; P 4.8 and 7.7; Zn 4.6 and 9.1.", "The thermal expansion is by the quasi-harmonic approximation to first order, in the learned potential PET-OMAD, on a structure that the potential relaxed and DFT didn't. Put on the ground state's own cell, it changes the volume by +1.03% at 0 K and +1.88% at 300 K. In r²SCAN that moves the gap by +17 and +31 meV, with a slope of +0.076 meV/K near 300 K. A second learned potential, PET-MAD, gives its own expansion, likewise of a structure that it relaxed, by which the gap in r²SCAN moves by +16 and +29 meV, with a slope of +0.071 meV/K. Such potentials' expansions are typically 10 to 20% off measurement.", "In all, the gap lies −56 meV from the static crystal's at 0 K, and −94 meV at 300 K. Near 300 K it changes by −0.204 meV/K: −0.279 by vibrations and +0.076 by expansion. With r²SCAN's static gap of 1.58 eV, that leaves 1.49 eV at 300 K.", "The phonons were calculated in one supercell, of 48 atoms and with one wave vector for its electrons, and interpolated to a mesh of 28×28×28, with a correction for longer polar waves. Halving that mesh moves the shifts at 0 and 300 K by 7 and 5 meV, and the slope by 0.01 meV/K. The interpolation has the atoms' dipoles but not their quadrupoles, which overstates the piezoelectric coupling to sound, and can steepen the gap's fall by a few hundredths of a meV/K."], "on_the_method": {"caveats": ["A second learned potential, PET-MAD, gives its own expansion, likewise of a structure that it relaxed, by which the gap in r²SCAN moves by +16 and +29 meV, with a slope of +0.071 meV/K. Such potentials' expansions are typically 10 to 20% off measurement."]}}, "run_times": {"this_calculation": ["Our DFT code, r²SCAN single point, 8 runs (3 atoms): from 3 s (7×7×7 k-mesh) to 3 s (9×9×9 k-mesh) on 4 vCPUs (AMD EPYC), summing to 24 s.", "Our DFT code, r²SCAN DFPT permittivity and Born charges with their ground state (3 atoms, 7×7×7 k-mesh, 7×7×7 k-mesh for the density and further k-points of its own for the field's response): 5 s on 4 vCPUs (AMD EPYC).", "The learned potential PET-OMAD, relaxation, and quasi-harmonic phonons in supercells (3-atom unit cell): 45 s on 4 vCPUs (AMD EPYC).", "Our DFT code, r²SCAN single point with band energies, 7 runs (3 atoms, 6×6×6 k-mesh, bands at 33 k-points): 3 s each on 4 vCPUs (AMD EPYC), summing to 21 s.", "The learned potential PET-MAD, relaxation, and quasi-harmonic phonons in supercells (3-atom unit cell): 41 s on 4 vCPUs (AMD EPYC)."]}}